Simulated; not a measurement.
{"formula": "LiB3O5", "space_group": "Pna2_1", "property": "Raman spectrum", "method": {"name": "harmonic modes at Γ, from force constants, Born charges and Raman tensors by perturbation theory in r²SCAN, with Placzek's formula for a powder's areas at 532 nm and 300 K, off resonance", "program": "The DFT code, with our own scripts for the modes, their symmetries and their areas", "known_error": "In our tests on 40 insulators, half of 110 measured Raman lines were met within 1.4%, and nine in ten within 7%; the line of largest area was the one that is measured strongest in 8 of 10 crystals (whose spectra we took from memory), and no efficiency was set against a measured one."}, "notes": ["Strongest means of largest area. Widths aren't calculated, and a narrow line may stand taller.", "Only a few kinds of bond are examined in naming a mode's motion, so it may also stretch others.", "Stability away from Γ wasn't calculated.", "The remaining notes are on the crystal's structure and ground state.", "The gap in r²SCAN is typically 20 to 30% too narrow, by our tests."], "values": {"lines_allowed_by_symmetry": 105, "strongest_line_cm-1": 764, "strongest_line_percent_of_area": 14, "strongest_line_efficiency_1e-9_per_cm_per_sr": 7.9, "total_efficiency_1e-9_per_cm_per_sr": 58, "lines": [{"frequency_cm-1": 114, "symmetry": "B1", "area_percent_of_strongest": 46, "kinetic_energy_and_motion": "O 76%, B 22%"}, {"frequency_cm-1": 120, "symmetry": "A2", "area_percent_of_strongest": 1, "kinetic_energy_and_motion": "O 79%, B 17%"}, {"frequency_cm-1": 141, "symmetry": "A1", "area_percent_of_strongest": 18, "kinetic_energy_and_motion": "O 77%, B 21%"}, {"frequency_cm-1": 156, "symmetry": "B2", "area_percent_of_strongest": 1, "kinetic_energy_and_motion": "O 84%"}, {"frequency_cm-1": 168, "symmetry": "A1", "area_percent_of_strongest": 44, "kinetic_energy_and_motion": "O 80%"}, {"frequency_cm-1": 178, "symmetry": "B2", "area_percent_of_strongest": 16, "kinetic_energy_and_motion": "O 75%, B 24%"}, {"frequency_cm-1": 180, "symmetry": "B1", "area_percent_of_strongest": 15, "kinetic_energy_and_motion": "O 75%, B 22%"}, {"frequency_cm-1": 182, "symmetry": "A2", "area_percent_of_strongest": 5, "kinetic_energy_and_motion": "O 91%"}, {"frequency_cm-1": 186, "symmetry": "B2", "area_percent_of_strongest": 5, "kinetic_energy_and_motion": "O 85%"}, {"frequency_cm-1": 192, "symmetry": "A1", "area_percent_of_strongest": 33, "kinetic_energy_and_motion": "O 60%, Li 30%"}, {"frequency_cm-1": 193, "symmetry": "A2", "area_percent_of_strongest": "<1", "kinetic_energy_and_motion": "Li 51%, O 42%"}, {"frequency_cm-1": 219, "symmetry": "A2", "area_percent_of_strongest": "<1", "kinetic_energy_and_motion": "O 46%, Li 38%, B 16%"}, {"frequency_cm-1": 220, "symmetry": "A1", "area_percent_of_strongest": 3, "kinetic_energy_and_motion": "Li 52%, O 38%"}, {"frequency_cm-1": 225, "symmetry": "A1", "area_percent_of_strongest": 18, "kinetic_energy_and_motion": "O 76%, B 17%"}, {"frequency_cm-1": 236, "symmetry": "B1", "area_percent_of_strongest": 1, "kinetic_energy_and_motion": "O 72%, Li 25%"}, {"frequency_cm-1": 243, "symmetry": "B1", "area_percent_of_strongest": 2, "kinetic_energy_and_motion": "O 83%"}, {"frequency_cm-1": 245, "symmetry": "B2", "area_percent_of_strongest": "<1", "kinetic_energy_and_motion": "O 77%, Li 17%"}, {"frequency_cm-1": 260, "symmetry": "A2", "area_percent_of_strongest": 4, "kinetic_energy_and_motion": "O 73%, B 21%"}, {"frequency_cm-1": 271, "symmetry": "B2", "area_percent_of_strongest": 6, "kinetic_energy_and_motion": "Li 66%, O 30%"}, {"frequency_cm-1": 275, "symmetry": "B1", "area_percent_of_strongest": "<1", "kinetic_energy_and_motion": "Li 58%, O 37%"}, {"frequency_cm-1": 301, "symmetry": "A2", "area_percent_of_strongest": "<1", "kinetic_energy_and_motion": "Li 45%, O 43%"}, {"frequency_cm-1": 321, "symmetry": "A1", "area_percent_of_strongest": "<1", "kinetic_energy_and_motion": "Li 71%, O 26%"}, {"frequency_cm-1": 325, "symmetry": "B2", "area_percent_of_strongest": 2, "kinetic_energy_and_motion": "Li 49%, O 37%"}, {"frequency_cm-1": 327, "symmetry": "A2", "area_percent_of_strongest": 5, "kinetic_energy_and_motion": "O 80%, B 18%"}, {"frequency_cm-1": 335, "symmetry": "B1", "area_percent_of_strongest": 1, "kinetic_energy_and_motion": "O 68%, Li 21%"}, {"frequency_cm-1": 341, "symmetry": "B2", "area_percent_of_strongest": 7, "kinetic_energy_and_motion": "O 78%, Li 16%"}, {"frequency_cm-1": 346, "symmetry": "A1", "area_percent_of_strongest": 15, "kinetic_energy_and_motion": "O 71%"}, {"frequency_cm-1": 351, "symmetry": "A2", "area_percent_of_strongest": "<1", "kinetic_energy_and_motion": "Li 52%, O 41%"}, {"frequency_cm-1": 366, "symmetry": "B1", "area_percent_of_strongest": 3, "kinetic_energy_and_motion": "Li 50%, O 38%"}, {"frequency_cm-1": 394, "symmetry": "B1", "area_percent_of_strongest": 2, "kinetic_energy_and_motion": "O 56%, Li 25%, B 18%"}, {"frequency_cm-1": 395, "symmetry": "B2", "area_percent_of_strongest": 4, "kinetic_energy_and_motion": "O 44%, Li 39%, B 16%"}, {"frequency_cm-1": 401, "symmetry": "A1", "area_percent_of_strongest": 2, "kinetic_energy_and_motion": "O 47%, Li 43%"}, {"frequency_cm-1": 404, "symmetry": "A2", "area_percent_of_strongest": "<1", "kinetic_energy_and_motion": "O 78%"}, {"frequency_cm-1": 426, "symmetry": "A2", "area_percent_of_strongest": 1, "kinetic_energy_and_motion": "Li 79%, O 19%"}, {"frequency_cm-1": 428, "symmetry": "A1", "area_percent_of_strongest": 32, "kinetic_energy_and_motion": "O 47%, Li 45%"}, {"frequency_cm-1": 443, "symmetry": "B1", "area_percent_of_strongest": 2, "kinetic_energy_and_motion": "Li 76%, O 20%"}, {"frequency_cm-1": 444, "symmetry": "A2", "area_percent_of_strongest": 9, "kinetic_energy_and_motion": "O 81%, B 17%"}, {"frequency_cm-1": 445, "symmetry": "B2", "area_percent_of_strongest": "<1", "kinetic_energy_and_motion": "O 58%, Li 29%"}, {"frequency_cm-1": 447, "symmetry": "A1", "area_percent_of_strongest": 4, "kinetic_energy_and_motion": "O 85%"}, {"frequency_cm-1": 453, "symmetry": "B2", "area_percent_of_strongest": 1, "kinetic_energy_and_motion": "Li 65%, O 31%"}, {"frequency_cm-1": 466, "symmetry": "B1", "area_percent_of_strongest": 6, "kinetic_energy_and_motion": "O 84%"}, {"frequency_cm-1": 476, "symmetry": "B2", "area_percent_of_strongest": 5, "kinetic_energy_and_motion": "O 86%"}, {"frequency_cm-1": 488, "symmetry": "A1", "area_percent_of_strongest": 17, "kinetic_energy_and_motion": "O 73%, B 20%"}, {"frequency_cm-1": 506, "symmetry": "A2", "area_percent_of_strongest": "<1", "kinetic_energy_and_motion": "O 75%, B 24%"}, {"frequency_cm-1": 508, "symmetry": "B1", "area_percent_of_strongest": "<1", "kinetic_energy_and_motion": "O 76%, B 23%"}, {"frequency_cm-1": 537, "symmetry": "B1", "area_percent_of_strongest": "<1", "kinetic_energy_and_motion": "O 80%"}, {"frequency_cm-1": 553, "symmetry": "B2", "area_percent_of_strongest": "<1", "kinetic_energy_and_motion": "O 60%, B 40%"}, {"frequency_cm-1": 554, "symmetry": "A1", "area_percent_of_strongest": 49, "kinetic_energy_and_motion": "O 72%, B 24%"}, {"frequency_cm-1": 557, "symmetry": "A2", "area_percent_of_strongest": "<1", "kinetic_energy_and_motion": "O 79%, B 18%"}, {"frequency_cm-1": 576, "symmetry": "B2", "area_percent_of_strongest": 10, "kinetic_energy_and_motion": "O 69%, B 28%"}, {"frequency_cm-1": 599, "symmetry": "A2", "area_percent_of_strongest": "<1", "kinetic_energy_and_motion": "O 55%, B 44%"}, {"frequency_cm-1": 607, "symmetry": "A1", "area_percent_of_strongest": 48, "kinetic_energy_and_motion": "O 77%, B 22%"}, {"frequency_cm-1": 615, "symmetry": "B1", "area_percent_of_strongest": "<1", "kinetic_energy_and_motion": "O 63%, B 35%"}, {"frequency_cm-1": 640, "symmetry": "A2", "area_percent_of_strongest": "<1", "kinetic_energy_and_motion": "O 53%, B 46%"}, {"frequency_cm-1": 646, "symmetry": "A1", "area_percent_of_strongest": 20, "kinetic_energy_and_motion": "B 52%, O 47%"}, {"frequency_cm-1": 668, "symmetry": "A1", "area_percent_of_strongest": 4, "kinetic_energy_and_motion": "B 74%, O 26%"}, {"frequency_cm-1": 670, "symmetry": "B1", "area_percent_of_strongest": 7, "kinetic_energy_and_motion": "B 69%, O 31%"}, {"frequency_cm-1": 674, "symmetry": "B2", "area_percent_of_strongest": 1, "kinetic_energy_and_motion": "B 65%, O 35%"}, {"frequency_cm-1": 679, "symmetry": "A2", "area_percent_of_strongest": 6, "kinetic_energy_and_motion": "B 59%, O 40%"}, {"frequency_cm-1": 682, "symmetry": "B1", "area_percent_of_strongest": 3, "kinetic_energy_and_motion": "B 71%, O 29%"}, {"frequency_cm-1": 701, "symmetry": "A2", "area_percent_of_strongest": 5, "kinetic_energy_and_motion": "B 51%, O 48%"}, {"frequency_cm-1": 704, "symmetry": "B2", "area_percent_of_strongest": 4, "kinetic_energy_and_motion": "B 50%, O 49%"}, {"frequency_cm-1": 731, "symmetry": "A1", "area_percent_of_strongest": 10, "kinetic_energy_and_motion": "O 57%, B 42%"}, {"frequency_cm-1": 740, "symmetry": "B2", "area_percent_of_strongest": 2, "kinetic_energy_and_motion": "O 66%, B 33%"}, {"frequency_cm-1": 764, "symmetry": "A1", "area_percent_of_strongest": 100, "kinetic_energy_and_motion": "O 91%"}, {"frequency_cm-1": 765, "symmetry": "A2", "area_percent_of_strongest": "<1", "kinetic_energy_and_motion": "O 87%"}, {"frequency_cm-1": 768, "symmetry": "B1", "area_percent_of_strongest": "<1", "kinetic_energy_and_motion": "O 70%, B 30%"}, {"frequency_cm-1": 781, "symmetry": "B1", "area_percent_of_strongest": "<1", "kinetic_energy_and_motion": "O 93%"}, {"frequency_cm-1": 782, "symmetry": "B2", "area_percent_of_strongest": "<1", "kinetic_energy_and_motion": "O 85%"}, {"frequency_cm-1": 808, "symmetry": "A2", "area_percent_of_strongest": "<1", "kinetic_energy_and_motion": "O 67%, B 33%"}, {"frequency_cm-1": 856, "symmetry": "B2", "area_percent_of_strongest": 1, "kinetic_energy_and_motion": "O 60%, B 40%; stretches B–O"}, {"frequency_cm-1": 858, "symmetry": "B1", "area_percent_of_strongest": 1, "kinetic_energy_and_motion": "O 79%, B 21%"}, {"frequency_cm-1": 884, "symmetry": "A1", "area_percent_of_strongest": 5, "kinetic_energy_and_motion": "B 66%, O 34%; stretches B–O"}, {"frequency_cm-1": 887, "symmetry": "B1", "area_percent_of_strongest": 3, "kinetic_energy_and_motion": "B 54%, O 46%; stretches B–O"}, {"frequency_cm-1": 914, "symmetry": "A1", "area_percent_of_strongest": 19, "kinetic_energy_and_motion": "O 62%, B 38%; stretches B–O"}, {"frequency_cm-1": 951, "symmetry": "B2", "area_percent_of_strongest": "<1", "kinetic_energy_and_motion": "B 62%, O 38%; stretches B–O"}, {"frequency_cm-1": 951, "symmetry": "A2", "area_percent_of_strongest": 1, "kinetic_energy_and_motion": "B 59%, O 41%; stretches B–O"}, {"frequency_cm-1": 955, "symmetry": "A1", "area_percent_of_strongest": 3, "kinetic_energy_and_motion": "B 65%, O 34%; stretches B–O"}, {"frequency_cm-1": 965, "symmetry": "B1", "area_percent_of_strongest": "<1", "kinetic_energy_and_motion": "B 58%, O 42%; stretches B–O"}, {"frequency_cm-1": 975, "symmetry": "A2", "area_percent_of_strongest": 1, "kinetic_energy_and_motion": "O 53%, B 47%; stretches B–O"}, {"frequency_cm-1": 978, "symmetry": "B2", "area_percent_of_strongest": 4, "kinetic_energy_and_motion": "B 53%, O 47%; stretches B–O"}, {"frequency_cm-1": 1004, "symmetry": "A1", "area_percent_of_strongest": 27, "kinetic_energy_and_motion": "O 71%, B 29%; stretches B–O"}, {"frequency_cm-1": 1024, "symmetry": "B2", "area_percent_of_strongest": 6, "kinetic_energy_and_motion": "B 53%, O 47%; stretches B–O"}, {"frequency_cm-1": 1064, "symmetry": "B1", "area_percent_of_strongest": 4, "kinetic_energy_and_motion": "B 51%, O 49%; stretches B–O"}, {"frequency_cm-1": 1074, "symmetry": "A2", "area_percent_of_strongest": "<1", "kinetic_energy_and_motion": "O 85%; stretches B–O"}, {"frequency_cm-1": 1090, "symmetry": "B2", "area_percent_of_strongest": "<1", "kinetic_energy_and_motion": "O 82%, B 18%; stretches B–O"}, {"frequency_cm-1": 1094, "symmetry": "A1", "area_percent_of_strongest": 1, "kinetic_energy_and_motion": "O 72%, B 28%; stretches B–O"}, {"frequency_cm-1": 1095, "symmetry": "B1", "area_percent_of_strongest": "<1", "kinetic_energy_and_motion": "B 50%, O 49%; stretches B–O"}, {"frequency_cm-1": 1135, "symmetry": "A2", "area_percent_of_strongest": "<1", "kinetic_energy_and_motion": "B 70%, O 30%; stretches B–O"}, {"frequency_cm-1": 1253, "symmetry": "A1", "area_percent_of_strongest": 2, "kinetic_energy_and_motion": "B 65%, O 35%; stretches B–O"}, {"frequency_cm-1": 1270, "symmetry": "B2", "area_percent_of_strongest": 2, "kinetic_energy_and_motion": "B 66%, O 34%; stretches B–O"}, {"frequency_cm-1": 1271, "symmetry": "B1", "area_percent_of_strongest": "<1", "kinetic_energy_and_motion": "B 66%, O 33%; stretches B–O"}, {"frequency_cm-1": 1282, "symmetry": "A2", "area_percent_of_strongest": "<1", "kinetic_energy_and_motion": "B 66%, O 34%; stretches B–O"}, {"frequency_cm-1": 1335, "symmetry": "A2", "area_percent_of_strongest": "<1", "kinetic_energy_and_motion": "B 72%, O 28%; stretches B–O"}, {"frequency_cm-1": 1353, "symmetry": "B1", "area_percent_of_strongest": 1, "kinetic_energy_and_motion": "B 74%, O 26%; stretches B–O"}, {"frequency_cm-1": 1355, "symmetry": "B2", "area_percent_of_strongest": "<1", "kinetic_energy_and_motion": "B 76%, O 24%; stretches B–O"}, {"frequency_cm-1": 1364, "symmetry": "A1", "area_percent_of_strongest": 26, "kinetic_energy_and_motion": "B 71%, O 28%; stretches B–O"}, {"frequency_cm-1": 1368, "symmetry": "A1", "area_percent_of_strongest": "<1", "kinetic_energy_and_motion": "B 76%, O 24%; stretches B–O"}, {"frequency_cm-1": 1385, "symmetry": "B2", "area_percent_of_strongest": "<1", "kinetic_energy_and_motion": "B 78%, O 22%; stretches B–O"}, {"frequency_cm-1": 1397, "symmetry": "B1", "area_percent_of_strongest": 1, "kinetic_energy_and_motion": "B 71%, O 28%; stretches B–O"}, {"frequency_cm-1": 1410, "symmetry": "A2", "area_percent_of_strongest": "<1", "kinetic_energy_and_motion": "B 76%, O 24%; stretches B–O"}, {"frequency_cm-1": 1420, "symmetry": "A1", "area_percent_of_strongest": 5, "kinetic_energy_and_motion": "B 79%, O 21%; stretches B–O"}, {"frequency_cm-1": 1497, "symmetry": "B2", "area_percent_of_strongest": "<1", "kinetic_energy_and_motion": "B 69%, O 30%; stretches B–O"}, {"frequency_cm-1": 1508, "symmetry": "A2", "area_percent_of_strongest": 4, "kinetic_energy_and_motion": "B 72%, O 28%; stretches B–O"}, {"frequency_cm-1": 1512, "symmetry": "B1", "area_percent_of_strongest": "<1", "kinetic_energy_and_motion": "B 68%, O 32%; stretches B–O"}], "optical_modes_by_where_symmetry_allows_them": {"Raman": "27A2", "Raman and infrared": "26A1 + 26B1 + 26B2"}, "mean_electronic_permittivity": 2.56}, "structure": {"cell": {"a": 8.383, "b": 7.346, "c": 5.188}, "sites": [["Li", "4a", 0.0826, 0.0685, 0], ["B", "4a", 0.0093, 0.6647, 0.1368], ["B", "4a", 0.1575, 0.7486, 0.7591], ["B", "4a", 0.195, 0.4422, 0.9407], ["O", "4a", 0.0589, 0.7986, 0.963], ["O", "4a", 0.0854, 0.5033, 0.1412], ["O", "4a", 0.1164, 0.2941, 0.7934], ["O", "4a", 0.1601, 0.8733, 0.5637], ["O", "4a", 0.2405, 0.5901, 0.7596]], "relaxed_in": "r²SCAN", "starting_structure": "a measured one from the Crystallography Open Database"}, "ground_state": {"method": "r²SCAN", "program": "dft", "energy_above_hull_meV_per_atom": 0, "magnetic_order": "none"}, "notes_on_the_results": {"notes": ["In the vibration at 764 cm⁻¹, with the largest move of an atom taken as 0.1 Å, the first-order changes of length include −0.03 to +0.10 Å for B–O (1.35 to 1.49 Å long, and changing most at 1.49) and −0.10 to +0.01 Å for Li–O (1.99 to 2.11 Å long, and changing most at 2.01).", "For the three strongest lines, the sites with at least 15% of the kinetic energy are: O1 (33%), O5 (33%) and O2 (24%) in the A1 line at 764 cm⁻¹; O2 (28%) and O1 (17%) in the A1 line at 554 cm⁻¹; O3 (41%) and O4 (20%) in the A1 line at 607 cm⁻¹. An element's sites are numbered in the structure's order.", "Polar modes are given at their transverse frequencies, with only the Raman area that is scattered within about 15 cm⁻¹ of those. Their longitudinal and oblique waves scatter at other frequencies, up to 1568 cm⁻¹, and are left out of the lines, the total and the shares."]}, "run_times": {"this_property": ["r²SCAN DFPT Γ-point phonons, permittivity and Born charges with their ground state (36 atoms, 45 k-points, further k-points of its own for the field's response): 68 s on 16 vCPUs (AMD EPYC).", "r²SCAN DFPT Raman tensors and χ⁽²⁾ with their ground state (36 atoms, 18 k-points, 36-point k-mesh for the density and further k-points of its own for the field's response): 32 s on 16 vCPUs (AMD EPYC).", "Together these used 27 vCPU-minutes."]}}